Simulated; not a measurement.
{"formula": "Li2PbO3", "space_group": "C2/c", "property": "Bader charges", "method": {"name": "r²SCAN, with Bader's analysis of the density", "program": "our DFT code", "known_error": "In our tests on over 100 crystals, our DFT code's and VASP's mean charges of an element differed by 0.01 e in the median, and by about 0.3 e at most, in perchlorates, where our DFT code's match a calculation with all the electrons."}, "notes": ["A Bader charge is not an oxidation state: in a salt it's usually smaller, and in an alloy it also counts how the atoms share the space.", "Our own script averages the atoms' charges, and gives any maximum of the density on a bond between two like atoms of a non-metal or metalloid to those atoms.", "The values leave out spin–orbit coupling.", "The remaining notes are on the crystal's structure and ground state.", "The gap in r²SCAN is typically 20 to 30% too narrow, by our tests."], "values": {"mean_charges_e": {"Li": 0.91, "Pb": 2.05, "O": -1.29}, "mean_basin_volumes_Å3": {"Li": 3.3, "Pb": 13.3, "O": 15.0}}, "structure": {"cell": {"a": 5.478, "b": 9.491, "c": 10.162, "beta": 100.23}, "sites": [["Li", "4c", 0.25, 0.25, 0], ["Li", "4e", 0, 0.5849, 0.25], ["Li", "8f", 0.2286, 0.4245, 0.4988], ["Pb", "4e", 0, 0.2488, 0.25], ["Pb", "4e", 0, 0.9162, 0.25], ["O", "8f", 0.121, 0.0819, 0.1287], ["O", "8f", 0.1292, 0.4109, 0.1249], ["O", "8f", 0.131, 0.2463, 0.6285]], "relaxed_in": "r²SCAN", "starting_structure": "a calculated one from the Open Quantum Materials Database"}, "ground_state": {"method": "r²SCAN", "program": "our DFT code", "energy_above_hull_meV_per_atom": 9, "magnetic_order": "none"}, "notes_on_the_results": {"notes": ["The remaining notes are on the crystal's structure and ground state.", "The crystal lies 9 meV per atom above another structure of this formula, one from the Materials Project in space group C2/c too but with its atoms arranged differently."]}, "run_times": {"this_property": ["Our DFT code, r²SCAN single point with Bader charges (24 atoms, 144 k-points): 12 s on 16 vCPUs (AMD EPYC)."]}}